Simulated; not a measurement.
{"material": "amorphous SiO₂/largely crystalline HfO₂ with an oxide layer of 75% La and 25% Tc", "family": "dipole layers between amorphous silica and largely crystalline hafnia", "design": {"dopant": "La", "codopant": "Tc", "share": 25}, "added_cations_1e14_per_cm2": {"La": 5.44, "Tc": 1.81}, "method": "Learned potentials made this structure. NEP89 quenched the two films, and PET-MAD relaxed them, and then, with every mass set to 25 u, melted the middle of the stack at 5000 K, held it at 3200 K for 4.5 ps, cooled it to 1400 K in 9 ps and then to 100 K, and relaxed it. r²SCAN at 500 eV (PAW, Γ point, dipole correction) then relaxed it for up to 12 steps, towards 0.12 eV/Å. Atoms tagged 0 stayed where the potentials put them, and those tagged 2 moved as one body. The undoped stacks' and crystalline oxides' values were calculated beforehand in the DFT code, with the same PAW files. A threshold shift is the vacuum step of a blank, which is the same stack with a layer of HfO₂, less this stack's. In trials with Tc alone, no chain of bonds joined the silica to the hafnia in 8 of 11 cells. The shift of such a cell is that of two separate faces with the oxide between them, and not of a bonded gate stack.", "check_against_measurements": "This method missed its check: for six elements, differences between mean shifts were 0.32 V off, where 0.25 was allowed and predicting no change gives 0.44. That supports a large change's direction, and not its size. The other quantities are unchecked. No measured shift was compared for Tc.", "limits": "There is no silicon channel, gate metal or fixed charge, and the layer was put at the interface by hand. The potentials have no explicit long-range electrostatics. PET-MAD's energies favour large dipoles more than r²SCAN's do, so it probably exaggerates differences between layers. The slab's free faces can set its gap. The melt's height is fixed by an assumed volume for each oxide, which the added thickness mostly repeats.", "note": "This is one small glass. Its step scatters from glass to glass by 0.6 to 1.2 V, depending on the layer, so only the mean of many is a prediction. A state's shares are as the DFT code divides it among the atoms, and another division would give other shares.", "zero_of_the_shifts": "The blank only adds HfO₂ to HfO₂, which should shift nothing, yet its vacuum step lies 0.26 ± 0.05 V from that of the stack with no layer, for an unknown cause. So the zero of these shifts is unsure by about that much, and those from the blank were mostly more negative than the measured ones.", "threshold_shift_of_all_cells_V": {"mean": -0.511, "standard_error": 0.071, "cells": 113, "mean_from_the_stack_with_no_layer": -0.247}, "left_out_of_the_mean_because": "the gap was under 0.2 eV", "r2SCAN": {"vacuum_step_hafnia_less_silica_eV": -0.465, "slab_gap_eV": 0.052, "highest_filled_state_shares": {"O": 0.95, "Si": 0.0, "Hf": 0.05, "Tc": 0.0, "La": 0.0}, "lowest_empty_state_shares": {"O": 0.52, "Si": 0.02, "Hf": 0.0, "Tc": 0.45, "La": 0.01}, "threshold_shift_V": -1.237, "largest_force_left_eV_per_angstrom": 0.377, "dopants": {"La": {"effective_coordination_number": 5.26, "oxygen_bond_angstrom": 2.406, "share_of_its_oxygens_on_Si": 0.52, "share_of_its_oxygens_on_Hf": 0.45}, "Tc": {"effective_coordination_number": 4.26, "oxygen_bond_angstrom": 1.768, "share_of_its_oxygens_on_Si": 0.4, "share_of_its_oxygens_on_Hf": 0.1}}, "Si_O_Si_bridges": 40, "oxygens_on_one_Si": 16, "O_O_bonds": 0}, "structure_from_the_learned_potentials": {"cell_angstrom": [10.5, 10.5, 30.0], "elements": "O O O O O Si Si Si Si O Si Si O O O O O O O O Si Si O O Si Si O O O O Si O O Si Si O O Si O O Si Si Si Si O Si O O O O O O Si Si O O O Si O O O O O Si O O O O O Si O O Hf O Hf Hf Hf Hf O O O O O O O O O O O Hf O O O O O O O O O O O O O O Hf Hf Hf O O O O O Hf Hf Hf O O O O O Hf Hf Hf Hf Hf Hf O Hf O Hf Hf O O O O O Hf Hf O O Hf O O O Tc O O O La O O La O Tc O La O O O O La La O La O O O O", "tags": "011010011110010011100101011000111100001111111011100001110000000000111001221111211121211221222121121212211212212121211212122122221122111121222112111111111111111111111111", "positions_angstrom": [[1.5, 6.109, 8.599], [4.746, 10.236, 11.341], [10.184, 8.279, 12.859], [9.453, 1.032, 5.272], [5.84, 1.94, 12.664], [4.208, 8.184, 6.277], [9.647, 2.476, 6.067], [1.92, 4.995, 16.791], [0.755, 8.318, 11.652], [8.926, 9.07, 15.151], [7.94, 4.822, 9.454], [3.072, 6.487, 8.466], [7.533, 4.379, 7.968], [9.971, 3.243, 13.864], [8.498, 3.562, 5.654], [2.8, 2.696, 7.591], [0.509, 1.826, 11.862], [2.012, 7.384, 12.0], [4.675, 2.287, 14.916], [9.347, 2.106, 7.63], [7.524, 4.675, 6.382], [0.989, 3.545, 14.482], [7.769, 8.031, 7.711], [5.133, 6.073, 12.092], [6.704, 9.218, 7.741], [0.013, 6.734, 8.979], [1.609, 6.408, 17.499], [3.265, 4.152, 5.507], [8.193, 6.123, 5.997], [9.105, 8.671, 5.471], [1.751, 0.94, 11.367], [1.437, 9.851, 11.466], [9.055, 0.836, 9.783], [5.096, 5.517, 10.548], [9.963, 10.041, 5.783], [0.976, 9.902, 5.264], [5.645, 8.907, 6.556], [2.952, 1.328, 8.456], [8.16, 3.423, 10.228], [2.156, 1.385, 9.861], [4.704, 5.925, 15.76], [5.79, 3.131, 15.826], [8.038, 1.854, 10.595], [9.811, 1.832, 12.974], [4.54, 4.028, 10.713], [2.338, 2.895, 6.034], [6.566, 1.268, 10.246], [3.97, 6.567, 9.858], [6.646, 5.652, 9.994], [3.351, 7.867, 7.63], [0.69, 3.065, 5.902], [9.98, 10.101, 7.406], [4.397, 5.188, 6.145], [5.434, 0.169, 9.892], [5.972, 9.28, 9.215], [9.858, 0.639, 14.0], [5.934, 4.643, 5.942], [2.359, 10.478, 5.879], [3.961, 5.355, 7.713], [3.424, 9.337, 5.457], [2.252, 0.192, 7.511], [2.692, 1.472, 5.284], [4.458, 0.77, 8.719], [8.807, 7.499, 6.604], [10.143, 7.243, 7.467], [4.354, 6.725, 5.53], [0.159, 7.849, 10.16], [8.421, 1.79, 12.148], [9.346, 5.672, 9.443], [9.003, 0.622, 8.187], [7.481, 0.161, 7.757], [4.016, 8.045, 19.302], [3.895, 4.994, 24.307], [5.045, 3.243, 24.732], [8.04, 8.562, 20.512], [5.338, 3.304, 19.439], [10.354, 6.818, 18.766], [0.157, 10.23, 19.283], [10.295, 3.252, 24.736], [1.415, 10.259, 21.041], [4.122, 5.273, 19.472], [1.401, 3.147, 21.082], [2.603, 3.25, 24.683], [1.977, 3.731, 17.801], [5.366, 4.994, 22.918], [6.698, 3.26, 21.052], [9.339, 8.651, 18.846], [5.365, 8.496, 22.916], [10.292, 10.252, 24.731], [5.305, 10.288, 19.224], [7.85, 10.25, 24.681], [7.892, 8.5, 22.724], [5.366, 1.497, 22.913], [6.7, 10.24, 21.06], [2.601, 10.247, 24.678], [9.231, 6.794, 20.599], [9.002, 5.377, 18.453], [2.645, 1.502, 22.724], [3.945, 10.252, 20.72], [2.643, 8.501, 22.719], [1.172, 7.995, 14.973], [5.042, 10.246, 24.728], [5.04, 6.744, 24.731], [6.58, 8.591, 19.037], [5.537, 6.722, 19.09], [1.231, 10.252, 23.206], [2.788, 1.547, 20.633], [7.894, 4.998, 22.726], [10.291, 6.749, 24.732], [2.991, 1.469, 12.369], [7.849, 6.753, 24.682], [5.732, 4.735, 15.199], [6.484, 3.246, 23.206], [8.048, 1.456, 20.501], [1.234, 3.253, 23.208], [6.561, 1.459, 19.129], [6.647, 6.742, 20.972], [7.895, 1.502, 22.725], [4.32, 10.052, 14.151], [7.852, 3.25, 24.683], [2.509, 4.881, 20.616], [3.893, 8.495, 24.304], [9.144, 8.499, 24.309], [8.085, 5.055, 20.444], [6.48, 6.746, 23.207], [9.147, 4.999, 24.31], [2.599, 6.751, 24.674], [3.898, 1.496, 24.307], [1.907, 6.769, 21.16], [0.154, 3.164, 18.994], [6.482, 10.248, 23.206], [0.115, 8.501, 22.919], [4.078, 1.642, 19.066], [3.905, 3.255, 20.909], [9.81, 7.082, 16.534], [0.762, 5.086, 19.593], [9.147, 1.501, 24.31], [2.668, 8.587, 20.646], [0.117, 1.505, 22.92], [2.644, 4.996, 22.722], [1.229, 6.75, 23.203], [0.781, 4.771, 15.6], [9.356, 1.252, 18.837], [0.115, 5.0, 22.917], [9.944, 7.746, 14.82], [4.306, 7.022, 14.665], [1.427, 2.218, 15.291], [9.871, 3.139, 17.164], [8.676, 4.771, 16.195], [9.144, 6.318, 14.219], [5.124, 3.181, 17.301], [2.65, 8.532, 17.004], [6.628, 4.918, 19.032], [4.644, 0.829, 13.043], [1.417, 1.51, 19.104], [4.113, 4.012, 12.98], [3.341, 5.043, 16.015], [1.37, 8.481, 19.106], [4.241, 10.105, 17.473], [9.222, 10.239, 20.834], [4.012, 7.972, 12.562], [9.683, 1.018, 16.18], [1.982, 4.095, 13.369], [3.059, 1.694, 16.917], [7.351, 2.775, 15.791], [0.942, 10.281, 17.185], [5.259, 6.628, 17.091], [9.146, 3.298, 20.406]]}, "structure_after_r2SCAN": {"cell_angstrom": [10.5, 10.5, 30.0], "elements": "O O O O O Si Si Si Si O Si Si O O O O O O O O Si Si O O Si Si O O O O Si O O Si Si O O Si O O Si Si Si Si O Si O O O O O O Si Si O O O Si O O O O O Si O O O O O Si O O Hf O Hf Hf Hf Hf O O O O O O O O O O O Hf O O O O O O O O O O O O O O Hf Hf Hf O O O O O Hf Hf Hf O O O O O Hf Hf Hf Hf Hf Hf O Hf O Hf Hf O O O O O Hf Hf O O Hf O O O Tc O O O La O O La O Tc O La O O O O La La O La O O O O", "tags": "011010011110010011100101011000111100001111111011100001110000000000111001221111211121211221222121121212211212212121211212122122221122111121222112111111111111111111111111", "positions_angstrom": [[1.5, 6.109, 8.599], [4.696, 10.338, 11.284], [10.002, 8.207, 12.654], [9.453, 1.032, 5.272], [5.727, 2.009, 12.422], [4.208, 8.184, 6.277], [9.647, 2.476, 6.067], [1.521, 4.833, 16.645], [0.678, 8.232, 11.575], [8.443, 8.851, 14.743], [7.973, 4.791, 9.45], [3.072, 6.487, 8.466], [7.533, 4.379, 7.968], [9.808, 3.224, 13.649], [8.498, 3.562, 5.654], [2.8, 2.696, 7.591], [0.392, 1.653, 11.866], [1.963, 7.334, 11.927], [4.42, 2.0, 14.567], [9.347, 2.106, 7.63], [7.524, 4.675, 6.382], [0.835, 3.684, 14.1], [7.769, 8.031, 7.711], [5.216, 6.161, 11.993], [6.704, 9.218, 7.741], [0.009, 6.704, 8.951], [1.086, 6.198, 17.361], [3.265, 4.152, 5.507], [8.193, 6.123, 5.997], [9.105, 8.671, 5.471], [1.64, 0.836, 11.32], [1.438, 9.747, 11.422], [9.07, 0.824, 9.78], [5.145, 5.562, 10.48], [9.963, 10.041, 5.783], [0.976, 9.902, 5.264], [5.645, 8.907, 6.556], [2.952, 1.328, 8.456], [8.159, 3.399, 10.256], [2.148, 1.359, 9.878], [4.327, 5.78, 15.551], [5.364, 2.933, 15.664], [8.032, 1.822, 10.584], [9.698, 1.716, 12.994], [4.466, 4.127, 10.663], [2.338, 2.895, 6.034], [6.572, 1.271, 10.177], [3.999, 6.634, 9.834], [6.684, 5.651, 9.944], [3.351, 7.867, 7.63], [0.69, 3.065, 5.902], [9.98, 10.101, 7.406], [4.397, 5.188, 6.145], [5.439, 0.176, 9.86], [5.973, 9.274, 9.216], [9.741, 0.653, 14.135], [5.934, 4.643, 5.942], [2.359, 10.478, 5.879], [3.961, 5.355, 7.713], [3.424, 9.337, 5.457], [2.252, 0.192, 7.511], [2.692, 1.472, 5.284], [4.458, 0.77, 8.719], [8.807, 7.499, 6.604], [10.143, 7.243, 7.467], [4.354, 6.725, 5.53], [0.126, 7.863, 10.066], [8.322, 1.636, 12.14], [9.383, 5.614, 9.423], [9.003, 0.622, 8.187], [7.481, 0.161, 7.757], [3.412, 7.828, 18.98], [3.272, 4.77, 23.992], [4.422, 3.018, 24.417], [7.421, 8.358, 20.202], [4.711, 3.116, 19.148], [9.737, 6.58, 18.447], [-0.439, 10.013, 19.036], [9.672, 3.028, 24.421], [0.814, 10.041, 20.74], [3.543, 5.069, 19.146], [0.786, 2.93, 20.748], [1.98, 3.026, 24.368], [1.51, 3.568, 17.642], [4.743, 4.77, 22.603], [6.07, 3.023, 20.727], [8.731, 8.453, 18.532], [4.742, 8.271, 22.6], [9.669, 10.027, 24.416], [4.697, 10.094, 18.917], [7.227, 10.026, 24.366], [7.269, 8.275, 22.409], [4.743, 1.273, 22.598], [6.069, 10.038, 20.735], [1.977, 10.023, 24.363], [8.568, 6.546, 20.208], [8.529, 4.986, 18.042], [2.021, 1.278, 22.408], [3.332, 10.034, 20.404], [2.02, 8.277, 22.404], [0.763, 7.805, 14.824], [4.419, 10.022, 24.413], [4.417, 6.52, 24.416], [5.978, 8.403, 18.737], [4.965, 6.527, 18.829], [0.608, 10.028, 22.89], [2.188, 1.335, 20.343], [7.27, 4.774, 22.411], [9.668, 6.524, 24.417], [2.868, 1.315, 12.411], [7.226, 6.528, 24.366], [5.313, 4.499, 15.032], [5.861, 3.022, 22.891], [7.408, 1.235, 20.214], [0.611, 3.028, 22.892], [5.985, 1.225, 18.779], [6.023, 6.538, 20.665], [7.272, 1.277, 22.41], [4.939, 9.996, 13.791], [7.229, 3.026, 24.368], [1.9, 4.668, 20.295], [3.27, 8.271, 23.989], [8.52, 8.275, 23.994], [7.47, 4.804, 20.163], [5.857, 6.522, 22.892], [8.523, 4.774, 23.995], [1.976, 6.527, 24.359], [3.275, 1.272, 23.992], [1.316, 6.547, 20.83], [-0.47, 2.969, 18.718], [5.858, 10.023, 22.891], [-0.508, 8.277, 22.604], [3.484, 1.43, 18.779], [3.294, 3.057, 20.607], [9.29, 6.866, 16.238], [0.114, 4.873, 19.348], [8.524, 1.277, 23.995], [2.069, 8.367, 20.35], [-0.507, 1.281, 22.604], [2.021, 4.772, 22.406], [0.606, 6.526, 22.888], [0.466, 4.679, 15.375], [8.751, 1.07, 18.57], [-0.508, 4.776, 22.602], [9.546, 7.556, 14.538], [3.962, 6.671, 14.281], [1.715, 2.464, 14.681], [9.563, 2.731, 16.72], [8.444, 4.475, 15.771], [8.854, 6.131, 13.83], [4.526, 2.91, 17.005], [2.029, 8.331, 16.808], [6.055, 4.716, 18.729], [4.561, 0.96, 12.998], [0.812, 1.304, 18.819], [3.782, 4.33, 12.837], [2.957, 4.991, 15.924], [0.745, 8.281, 18.83], [3.631, 9.933, 17.128], [8.6, 10.027, 20.54], [3.992, 8.009, 12.319], [8.696, 0.587, 16.137], [1.606, 4.445, 12.928], [2.213, 1.41, 16.75], [6.888, 2.482, 15.6], [0.287, 10.123, 16.939], [4.915, 6.569, 16.789], [8.526, 3.073, 20.119]]}, "run_times": ["melt and quench of 2 cells with the learned potential PET-MAD, 64 runs (168 atoms): 2,134 to 11,784 s each on 4 vCPUs (AMD EPYC, Intel Xeon).", "r²SCAN relaxation, 128 runs (168 atoms): 155 to 1,141 s each on 16 vCPUs (AMD EPYC, Intel Xeon).", "HSE06 single point, 4 runs (168 atoms): 984 to 2,833 s each on 16 vCPUs (AMD EPYC, Intel Xeon)."]}